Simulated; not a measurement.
{"formula": "WMo3Fe8", "space_group": "R3m", "property": "plasma frequency and Fermi velocity", "method": {"name": "r²SCAN", "program": "The DFT code and BoltzTraP2 26.3.1", "known_error": "In our tests on 28 metals, its plasma frequencies missed the measured ones by 13% in the median and were mostly too high, most of all in the magnets Fe and FeSn, at 1.7 and 2.6 times the measured."}, "notes": ["BoltzTraP2 interpolated the bands from 1030 irreducible k-points. The sums over the Fermi surface are at 300 K, without spin–orbit coupling. The plasma frequency is Drude's, unscreened. All electrons are taken to have one mean free path λ, which isn't calculated. Correlations that make electrons heavier are left out.", "These are the figures of the magnetic order that is given, and can change much with that order.", "The remaining notes are on the crystal's structure and ground state.", "r²SCAN puts the magnetic metals Cr, Fe and Co too low in energy beside many of their compounds, so one that has been made can seem unstable, most of all where that element is among its competing phases.", "r²SCAN can give a metal moments that are too large, or that the real one lacks, and can choose the wrong order."], "values": {"plasma_frequency_eV": 3.75, "rms_fermi_velocity_1e5_m_per_s": 2.58, "resistivity_times_mean_free_path_1e-16_ohm_m2": 9.9, "lowest_plasma_frequency_eV": 3.59, "highest_plasma_frequency_eV": 3.83, "resistivity_times_mean_free_path_along_best_axis_1e-16_ohm_m2": 9.53, "resistivity_times_mean_free_path_along_worst_axis_1e-16_ohm_m2": 10.7, "spin_polarisation_of_current_percent": 11}, "structure": {"cell": {"a": 4.788, "c": 23.46}, "sites": [["W", "3a", 0, 0, 0], ["Mo", "3a", 0, 0, 0.1248], ["Mo", "3a", 0, 0, 0.5], ["Mo", "3a", 0, 0, 0.6252], ["Fe", "3a", 0, 0, 0.3126], ["Fe", "3a", 0, 0, 0.8125], ["Fe", "9b", 0.1665, 0.8335, 0.896], ["Fe", "9b", 0.1667, 0.8333, 0.3957]], "relaxed_in": "r²SCAN", "starting_structure": "a calculated one from the Alexandria database"}, "ground_state": {"method": "r²SCAN", "program": "dft", "energy_above_hull_meV_per_atom": 148, "magnetic_order": "ferromagnetic"}, "notes_on_the_results": {"notes": ["The plasma frequency is 3.83 eV in the ab plane and 3.59 along c, with a root mean square of 3.75.", "The resistivity times λ is 9.53 × 10⁻¹⁶ Ω m² in the ab plane and 10.7 along c, with a harmonic mean of 9.90.", "The mean plasma frequency is 2.79 eV for the majority spin and 2.50 eV for the minority spin, which add in squares. In these sums the two spins have 0.70 and 0.34 states per eV and atom, with root-mean-square velocities of 2.34 and 3.01 × 10⁵ m/s. With one relaxation time, the current's spin polarisation is 11%, in favour of the majority spin.", "The remaining notes are on the crystal's structure and ground state.", "Another structure of this formula, one from Alexandria in space group P3m1, lies 8 meV per atom below the crystal."]}, "run_times": {"this_property": ["r²SCAN single point with band energies, 10 runs (12 atoms, 784 k-points, spin-polarised): from 53 s (bands at 58 k-points) to 2.2 min (bands at 320 k-points) on 16 vCPUs (Intel Xeon), summing to 16 min.", "BoltzTraP2, band interpolation and Boltzmann transport, 4 runs (12 atoms): from 5 s (17 bands, 58 irreducible k-points) to 13 s (19 bands, 1,030 irreducible k-points) on 4 vCPUs (AMD EPYC), summing to 30 s.", "Together these used 4.4 vCPU-hours."]}}